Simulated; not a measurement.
{"formula": "UI3Br", "space_group": "Cmcm", "property": "effective masses", "method": {"name": "r²SCAN+rVV10 without spin–orbit coupling or phonons, as the bare bands' conductivity masses, averaged over each edge's carriers at 300 K", "program": "The DFT code and BoltzTraP2 26.3.1"}, "notes": ["A carrier's mass is the harmonic mean over directions.", "The distance to the next band is the least at one k-point, among the states within 0.1 eV of the edge.", "The moments are held in their order, which a real crystal may have lost at 300 K. Another order, even of nearly the same energy, can halve or double a heavy mass.", "Values are capped at 50 mₑ. A heavier mass is only rough, and the interpolation's noise can make it far too light.", "In reality an actinide's 5f bands are much changed by spin–orbit coupling and by correlation, which are left out, so the figures for any edge that is made of them are only a rough guide.", "The remaining notes are on the crystal's structure and ground state.", "A partly filled 5f shell has several states in r²SCAN, and a calculation can end in one that is up to 0.1 eV per atom above the lowest, with another gap and another ranking of the magnetic orders.", "The ground state's moments on uranium are the spins alone, without the orbital moments that spin–orbit coupling brings. The real moments on uranium, and their order, may be quite different, or they may vanish.", "r²SCAN puts the filled 5f levels of uranium too high and the empty ones too low, so the real gap may be much wider than r²SCAN's, as it was by 1.5 to 2 eV in our tests of three dioxides.", "With spin–orbit coupling a gap in r²SCAN+rVV10 is usually too narrow, so it needn't be nearer the real one than the gap without.", "r²SCAN+rVV10 can choose the wrong magnetic order, or give one to a crystal that really has none."], "caution": "Some of these results are doubtful; see the notes after them.", "structure": {"cell": {"a": 4.413, "b": 17.72, "c": 11.099}, "sites": [["U", "4c", 0, 0.118, 0.25], ["I", "4c", 0, 0.954, 0.25], ["I", "8f", 0, 0.3819, 0.5553], ["Br", "4c", 0, 0.2678, 0.25]], "relaxed_in": "r²SCAN+rVV10", "starting_structure": "a calculated one from the Alexandria database"}, "values": {"electron_mass_mₑ": 12, "electron_masses_by_direction_mₑ": {"along a": 4.1, "along b": "over 50", "along c": "over 50"}, "electron_density_of_states_mass_mₑ": 10, "effective_density_of_conduction_states_at_300_K_per_cm3": 8.2e+20, "distance_to_the_next_conduction_band_of_its_spin_eV": 0.0, "hole_mass_mₑ": 4.0, "hole_masses_by_direction_mₑ": {"along a": 1.3, "along c": "over 50", "along b": "over 50"}, "hole_density_of_states_mass_mₑ": 6.7, "effective_density_of_valence_states_at_300_K_per_cm3": 4.4e+20, "distance_to_the_next_valence_band_of_its_spin_eV": 0.0}, "ground_state": {"method": "r²SCAN+rVV10", "program": "dft", "energy_above_hull_meV_per_atom": 23, "magnetic_order": "antiferromagnetic"}, "notes_on_the_results": {"notes": ["Electrons: 4.08 mₑ along a, 240 along b and 330 along c, with a harmonic mean of 11.9. Their density-of-states mass, with all bands and valleys, is 10.3 mₑ. Two bands of one spin meet at the edge, to within 5 meV.", "Holes: 1.34 mₑ along a, 4300 along c and 6800 along b, with a harmonic mean of 4.02. Their density-of-states mass, with all bands and valleys, is 6.74 mₑ. At the edge's own wavevector, the next band of its spin lies 0.01 eV lower. Among the states within 0.1 eV of the edge, that vertical distance falls to zero.", "The gap of these bands, 0.90 eV, is well under HSE06's, 2.49, so their edges may be other states than the real ones, or have other shapes.", "The magnetic cell is twice as large as the crystal's primitive cell. That folds the bands, so the next band can be the same one, brought from another wavevector.", "The remaining notes are on the crystal's structure and ground state.", "In its magnetic order, a distortion shifts atoms by up to 0.01 Å, which is averaged out in the structure that is given.", "The ground state's band edges weren't searched for again with spin–orbit coupling, so its gap with that may be too wide."], "on_the_method": {"known_error": "We have no test on magnets or on bands as narrow as its electrons' and holes', whose masses depend strongly on the functional, and whose real carriers often hop as small polarons."}}, "run_times": {"this_property": ["r²SCAN+rVV10 single point with band energies, 5 runs (20 atoms, 81 k-points, spin-polarised): from 64 s (bands at 2 k-points) to 7.2 min (bands at 320 k-points) on 16 vCPUs (Intel Xeon), summing to 20 min.", "BoltzTraP2, band interpolation and Boltzmann transport (20 atoms, 20 bands, 92 irreducible k-points): 3 s on 4 vCPUs (Intel Xeon).", "Together these used 5.2 vCPU-hours."]}}